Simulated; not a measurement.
{"formula": "Ba3SnTa2O9", "space_group": "P-3m1", "property": "band gap under pressure", "method": {"name": "r²SCAN, from cells of slightly less and more volume with the shape and atoms relaxed, at 0 K", "program": "dft", "known_error": "In our tests of r²SCAN on nine mostly stiff crystals without moments, the gap's dE/d ln V was on average 1.0 eV from the measured one and its dE/dP 7 meV per GPa, though a soft crystal's error per GPa can be many times that."}, "notes": ["The slopes leave out spin–orbit coupling, which can change them.", "The remaining notes are on the crystal's structure and ground state.", "The gap in r²SCAN is typically 20 to 30% too narrow, by our tests."], "values": {"gap_slope_with_pressure_meV_per_GPa": -107, "gap_slope_with_log_volume_eV": 12.1, "least_direct_gap_slope_with_log_volume_eV": 12.1, "hydrostatic_bulk_modulus_GPa": 113}, "structure": {"cell": {"a": 5.918, "c": 7.633}, "sites": [["Ba", "1a", 0, 0, 0], ["Ba", "2d", "1/3", "2/3", 0.3136], ["Sn", "1b", 0, 0, 0.5], ["Ta", "2d", "1/3", "2/3", 0.8376], ["O", "3e", 0.5, 0, 0], ["O", "6i", 0.1759, 0.8241, 0.704]], "relaxed_in": "r²SCAN", "starting_structure": "a calculated one from the Alexandria database"}, "ground_state": {"method": "r²SCAN", "program": "dft", "energy_above_hull_meV_per_atom": 119, "band_gap_eV": 1.87, "band_gap_with_spin_orbit_eV": 1.78, "magnetic_order": "none"}, "notes_on_the_results": {"notes": ["With 2% less and more volume (steps of 0.02 in ln V), and the shape and atoms relaxed, the pressure changes by +2.43 and −2.11 GPa, which is a bulk modulus of 113 GPa. Each 1% of volume changes a by 0.26% and c by 0.48%.", "The r²SCAN gap changes by −244 meV when squeezed and by +240 meV when stretched, so dE/d ln V is 12.09 eV and dE/dP is −106.6 meV per GPa.", "The gap stays direct, so the least direct gap has nearly the same slope."]}, "run_times": {"this_property": ["r²SCAN relaxation in a fixed cell, 5 runs (15 atoms, 240 k-points): from 10 s (3 steps) to 14 s (5 steps) on 16 vCPUs (AMD EPYC), summing to 62 s.", "r²SCAN single point with band energies, 3 runs (15 atoms, bands at 36 k-points): from 12 s (48 k-points) to 13 s (36 k-points) on 4 vCPUs (AMD EPYC), summing to 37 s.", "Together these used 19 vCPU-minutes."]}}